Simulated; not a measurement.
{"formula": "As2Se3", "space_group": "Pnma", "property": "point defect", "of": {"defect": "V on As's site", "site": ["As", "4c", 0.3696, 0.25, 0.9599]}, "method": {"name": "r²SCAN+rVV10 supercell at one k-point, searched from several starting structures in PBEsol, corrected for its size, and set against HSE06's band edges", "program": "VASP 6.6.1, with our DFT code for the band edges and the permittivity, and pydefect 0.10.1 for the correction", "known_error": "Twenty-nine levels of Ti to Cu, nearly all in tetrahedral semiconductors, were 0.2 eV from measured ones on average, but both in gaps of over 3.5 eV were 0.8 too high; formation energies were 0.5 eV off for Schottky and Frenkel pairs, nearly all in halides, and a like calculation of neutral oxygen vacancies was 0.8 eV off."}, "notes": ["Charges from +2 to −4 were calculated, in a supercell of 60 atoms whose images lie 11.1 Å apart. There, at one mean-value k-point, away from Γ, VASP relaxed 34 defect structures with PBEsol, and then, with r²SCAN+rVV10, the best at each charge that the defect held. A relaxation stops, often at its first step in the second functional, once it is predicted to gain under 4 meV more in the first or 8 meV in the second, and that gain is counted. One that runs out of steps may have up to 50 meV left. The size correction (after Kumagai and Oba) uses a static permittivity of 10 to over 200 by axis. Of two sites it is on the one that is lowest at a charge of +2, by 0.32 eV in PBEsol. Its other charges were started only there, and on another site its levels may differ.", "Only the nearest neighbours are listed, so longer bonds may be left out."], "caution": "Some of these results are doubtful; see the notes after them.", "structure": {"cell": {"a": 11.735, "b": 3.711, "c": 11.447}, "sites": [["As", "4c", 0.0521, 0.25, 0.1738], ["As", "4c", 0.3696, 0.25, 0.9599], ["Se", "4c", 0.0564, 0.25, 0.6239], ["Se", "4c", 0.2081, 0.25, 0.313], ["Se", "4c", 0.3675, 0.25, 0.5557]], "relaxed_in": "r²SCAN+rVV10", "starting_structure": "a calculated one from the Open Quantum Materials Database"}, "values": {"stable_charges": null, "transition_levels": null, "formation_energy_with_fermi_level_at_valence_band_top_eV": null, "formation_energy_with_fermi_level_in_mid_gap_eV": null}, "ground_state": {"method": "r²SCAN+rVV10", "program": "our DFT code", "energy_above_hull_meV_per_atom": 34, "magnetic_order": "none"}, "notes_on_the_results": {"notes": ["The band edges are HSE06's, by our DFT code, 1.3 eV apart. Aligned by the mean electrostatic potential, HSE06's valence-band top lies 0.16 eV below r²SCAN+rVV10's, and its conduction-band bottom 0.23 eV above r²SCAN+rVV10's, whose gap is 0.89 eV with the supercell's settings. Unless it is said below, a deep level stays put while those edges move, so its depth changes by that edge's shift.", "The defect's levels aren't settled, since at a charge of 0, −2, −3 and −4 the whole cell rearranged. Started from the same rearrangement, the perfect supercell falls by 0.20 eV in PBEsol, so at the search's rough settings the crystal itself isn't stable.", "The study goes on without counting those runs of the defect, so none of the numbers below is settled. That leaves no calculated state at a charge of −3 and −4, though one there may be stable. It may lie far lower, so any formation energy below may be far too high, and any charge beyond those that were calculated is a guess. As the Fermi level rises through the gap, the defect's charge goes from +2 to +1, then 0, then −1. (+2/+1) lies 0.40 eV above the valence-band top and 0.87 eV below the conduction-band bottom. (+1/0) lies 0.52 eV above the valence-band top and 0.75 eV below the conduction-band bottom. (0/−1) lies 0.87 eV above the valence-band top and 0.41 eV below the conduction-band bottom.", "At a charge of +2, it has 5 Se at 2.20 to 2.53 Å, where As had 5 Se at 2.39 to 2.78 Å, and lies 0.5 Å off the site. At a charge of +1, with one unpaired electron and 76% of the atoms' spin on one V, it has 5 Se at 2.23 to 2.57 Å, where As had 5 Se at 2.39 to 2.78 Å, and lies 0.5 Å off the site. At a charge of 0, with two unpaired electrons and 83% of the atoms' spin on one V, it has 5 Se at 2.49 to 2.57 Å, where As had 5 Se at 2.39 to 2.78 Å. At a charge of −1, with three unpaired electrons and 87% of the atoms' spin on one V, it has 5 Se at 2.56 to 2.64 Å, where As had 5 Se at 2.39 to 2.78 Å.", "Formation energy, not settled: 0.73 eV with the Fermi level in mid-gap (−0.20 eV at the valence-band top and 0.32 eV at the conduction-band bottom), under the conditions of growth that favour the defect most, with chemical potentials, counted from the elements at 0 K, of −2.43 eV for V and −0.13 eV for As, in equilibrium with solid As₄Se₄ from the Materials Project and solid V₅Se₈ from the Materials Project. Where the energy is below zero, the defect would form until it had moved the Fermi level.", "At a charge of +1 the defect can capture an electron from the conduction-band bottom, which frees 0.75 eV. Its luminescence isn't settled, since its levels aren't, so these numbers are only for information. The atoms then move, by 7.3 amu^½ Å in mass-weighted distance, and give 0.58 eV to phonons, so the emission peaks at 0.17 eV. Of that relaxation, 0.11 eV is the correction for the cell's size, mostly for the ions' polarisation beyond it. The motion and its forces are only those within the cell. By the forces that set off that motion, the phonons' mean energy is 19 meV, and so the Huang–Rhys factor is 31. That makes the band 0.25 eV wide at half its height in the cold, and 0.42 eV at 300 K. The two states' parabolas cross 0.01 eV up, which is the classical barrier to capture without light. Any error in HSE06's gap passes into these energies.", "At a charge of 0, −1, −2, −3 and −4 at least one starting structure didn't settle, or rearranged the whole cell, and is left out. Where V has a partly filled d or f shell, its levels are less sure, since r²SCAN misplaces such a shell.", "These further numbers aren't settled. States at a charge of 0, −2 and −4 aren't counted, since the whole cell rearranged. If they are counted, then by r²SCAN+rVV10's own states, at +2, +1, 0, −1, −2 and −4, (−1/−4) lies 0.11 eV below the conduction-band bottom, the uncounted state at a charge of 0 misses being stable by 0.69 eV and the uncounted state at a charge of −2 misses being stable by 0.73 eV. A rearranged cell's energy may include the 0.20 eV that the perfect supercell gains too.", "The remaining notes are on the crystal's structure and ground state.", "The crystal lies 34 meV per atom above another structure of this formula, a measured one (COD 9011471) in space group P2_1/c, whose strongest bonds, judged by their lengths, form layers.", "At its size, the gap in r²SCAN+rVV10 is typically 20 to 40% too narrow, by our tests, and can be under half the real one."]}, "run_times": {"this_property": ["Our DFT code, r²SCAN single point, 2 runs (20 atoms): 15 s (16 k-points) and 38 s (90 k-points) on 4 vCPUs (AMD EPYC).", "Our DFT code, r²SCAN single point with band energies, 3 runs (20 atoms, 48 k-points): from 15 s (bands at 15 k-points) to 61 s (bands at 89 k-points) on 16 vCPUs, summing to 93 s.", "Our DFT code, r²SCAN single point with band energies (20 atoms, 48 k-points, bands at 4 k-points): 29 s on 4 vCPUs (AMD EPYC).", "Our DFT code, HSE06 single point with band energies (20 atoms, 32 k-points, bands at 4 k-points): 4.0 min on 32 vCPUs (AMD EPYC).", "Our DFT code, r²SCAN DFPT Γ-point phonons, permittivity and Born charges with their ground state (20 atoms, 48 k-points, 400-point k-mesh for the field's response in a reduced basis): 48 min on 16 vCPUs (AMD EPYC).", "Our DFT code, r²SCAN DFPT permittivity and Born charges with their ground state (20 atoms, 180 k-points, further k-points of its own for the field's response): 6.8 min on 16 vCPUs (AMD EPYC).", "Our DFT code, r²SCAN DFPT Γ-point phonons with their ground state (20 atoms, 180 k-points): 4.2 min on 16 vCPUs (AMD EPYC).", "pydefect, finite-size charge corrections, 36 runs: 2 to 5 s each on 4 vCPUs, summing to 1.7 min.", "Its runs, timed or not, include those on the perfect crystal, and any on an element, but not those behind its hull of competing phases."]}}